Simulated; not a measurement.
{"formula": "YPd4Au8", "space_group": "I4/mmm", "property": "Bader charges", "method": {"name": "r²SCAN, with Bader's analysis of the density", "program": "our DFT code", "known_error": "In our tests on over 100 crystals, our DFT code's and VASP's mean charges of an element differed by 0.01 e in the median, and by about 0.3 e at most, in perchlorates, where our DFT code's match a calculation with all the electrons."}, "notes": ["A Bader charge is not an oxidation state: in a salt it's usually smaller, and in an alloy it also counts how the atoms share the space.", "Our own script averages the atoms' charges, and gives any maximum of the density on a bond between two like atoms of a non-metal or metalloid to those atoms.", "Electrons between the atoms, as in an electride, count as an atom's unless the density has a maximum there.", "The values leave out spin–orbit coupling."], "structure": {"cell": {"a": 9.162, "c": 5.613}, "sites": [["Y", "2a", 0, 0, 0], ["Pd", "8f", 0.25, 0.25, 0.25], ["Au", "8i", 0.3322, 0, 0], ["Au", "8j", 0.2823, 0.5, 0]], "relaxed_in": "r²SCAN", "starting_structure": "a calculated one from the Alexandria database"}, "values": {"mean_charges_e": {"Y": 2.01, "Pd": -0.03, "Au": -0.24}, "mean_basin_volumes_Å3": {"Y": 15.6, "Pd": 15.3, "Au": 19.8}}, "ground_state": {"method": "r²SCAN", "program": "our DFT code", "energy_above_hull_meV_per_atom": 53, "magnetic_order": "none"}, "run_times": {"this_property": ["Our DFT code, r²SCAN single point with Bader charges (13 atoms, 384 k-points): 51 s on 4 vCPUs (Intel Xeon)."]}}